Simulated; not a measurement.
{"formula": "Sc2CuGa3", "space_group": "Pmm2", "property": "orbital make-up of the electronic states", "method": {"name": "r²SCAN, with Löwdin's projections of the states", "program": "our DFT code", "known_error": "In our tests on 61 crystals, our DFT code and VASP agreed within 0.05 eV on a centre and 1 point on a share nine times in ten, but another choice of orbitals often changes a share by 10 to 60% of itself, and typically moves a centre by 0.1 eV, or by 0.3 for an early metal's d and 0.7 for a metal's p."}, "notes": ["Our DFT code projects the states on free atoms' orbitals, made orthogonal by Löwdin's method, and our own script averages over energy, so counts and shares are approximate.", "A shell's centre is the mean energy of the middle 80% of its filled states, over all its element's atoms, and its marks are the means around their 10% and 90% points. Its count includes its share of the bonds, so a formally empty shell has one too.", "Energies are from the Fermi level, and states are counted down to −12 eV, or −17 for Sc 3d, Ga 4s and Ga 4p. A shell may have gaps between its marks, so its centre is a mean and needn't be a level. Weight in a distant band can pull a mark far out, and the centre too.", "Densities of states are of both spins, and are converged to about 5%, except beside narrow peaks and in dips. Those at the Fermi level are averaged over about 0.1 eV, so beside a steep edge they take in its tail.", "The rest of the states lies in shells that aren't named, such as most elements' outer s, or in no orbital, as between the atoms. Most metals' empty p shells aren't projected on, so their neighbours' counts and shares take in part of that weight.", "The d shell of Sc is wide enough to take in part of the neighbours' states, so its weight in the filled states and at the Fermi level can be too high."], "values": {"filled_shells": {"Sc 3d": {"electrons_per_atom": 1.9, "centre_eV": -1.9, "lower_mark_eV": -5.9, "upper_mark_eV": -0.2}, "Cu 3d": {"electrons_per_atom": 9.7, "centre_eV": -3.4, "lower_mark_eV": -4.0, "upper_mark_eV": -2.6}, "Ga 4s": {"electrons_per_atom": 1.1, "centre_eV": -7.02, "lower_mark_eV": -9.5, "upper_mark_eV": -2.9}, "Ga 4p": {"electrons_per_atom": 2.5, "centre_eV": -3.12, "lower_mark_eV": -7.4, "upper_mark_eV": -0.8}}, "states_at_the_fermi_level_per_eV_per_atom": 0.58, "mean_states_per_eV_per_atom_in_ranges_from_the_fermi_level": {"−1.5 to 0 eV": 0.46, "−0.3 to 0 eV": 0.55, "0 to 0.3 eV": 0.48, "0 to 1.5 eV": 0.42}, "shares_at_the_fermi_level_percent": {"Sc 3d": 65, "Ga 4p": 22, "Cu 3d": 4, "Ga 4s": 2, "the rest": 8}, "states_at_the_fermi_level_per_eV_per_atom_of_its_element": {"Sc 3d": 1.12, "Cu 3d": 0.14, "Ga 4s": 0.02, "Ga 4p": 0.25}}, "structure": {"cell": {"a": 3.269, "b": 4.245, "c": 7.352}, "sites": [["Sc", "1a", 0, 0, 0], ["Sc", "1b", 0, 0.5, 0.4952], ["Cu", "1c", 0.5, 0, 0.3269], ["Ga", "1c", 0.5, 0, 0.6531], ["Ga", "1d", 0.5, 0.5, 0.1735], ["Ga", "1d", 0.5, 0.5, 0.8334]], "relaxed_in": "r²SCAN", "starting_structure": "a calculated one from the Materials Project"}, "ground_state": {"method": "r²SCAN", "program": "our DFT code", "energy_above_hull_meV_per_atom": 31, "magnetic_order": "none"}, "notes_on_the_results": {"notes": ["Within 1.5 eV of the Fermi level the density of states, per eV and atom and averaged over about 0.1 eV, is highest (0.58) at the Fermi level. Within 1.5 eV of the Fermi level it is lowest (0.37) at +1.20 eV.", "The remaining notes are on the crystal's structure and ground state.", "The crystal lies 31 meV per atom above another structure of this formula, one built by analogy with a form of Lu₂CuGa₃, in space group P3m1."]}, "run_times": {"this_property": ["Our DFT code, r²SCAN single point with density of states (6 atoms, 495 k-points, 2,880-point k-mesh for the density of states): 21 s on 16 vCPUs (AMD EPYC)."]}}